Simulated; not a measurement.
{"formula": "Rh3PdSn2", "space_group": "Cmmm", "property": "Mössbauer parameters", "of": {"nucleus": "119Sn"}, "method": {"name": "r²SCAN", "program": "dft", "known_error": "In our tests its isomer shifts missed 27 measured ones by 0.12 mm/s on average, and its splittings were typically a quarter off, and too large for tin(II)."}, "notes": ["The parameters are for atoms at rest. Velocities are for the γ ray of 23.87 keV. The splitting has the sign of eQVzz, for the excited level's tabulated quadrupole moment Q of −132 mb (Stone, IAEA, INDC(NDS)-0833, 2021).", "The isomer shift is against CaSnO₃ or SnO₂, from the density at the nucleus by a straight line that is fitted to the measured shifts of 27 sites. How well it ranks similar crystals hasn't been tested.", "Spin–orbit coupling is left out, which can move the gradients at and beside Sn. In our tests it moved some heavy elements' by next to nothing, and Bi's in Bi₂Se₃ by over half."], "values": {"sites": {"Sn": {"isomer_shift_mm_per_s": 1.38, "quadrupole_splitting_mm_per_s": 0.35, "Vzz_1e21_V_per_m2": -4.24, "asymmetry": 0.02, "Vzz_axis": "along c"}}}, "structure": {"cell": {"a": 4.153, "b": 12.545, "c": 3.652}, "sites": [["Rh", "2a", 0, 0, 0], ["Rh", "4i", 0, 0.3277, 0], ["Pd", "2c", 0.5, 0, 0.5], ["Sn", "4j", 0, 0.1561, 0.5]], "relaxed_in": "r²SCAN", "starting_structure": "a calculated one from the Alexandria database"}, "ground_state": {"method": "r²SCAN", "program": "dft", "energy_above_hull_meV_per_atom": 81, "magnetic_order": "none"}, "notes_on_the_results": {"notes": ["By Löwdin's projections, Sn's valence shell holds 1.29 s and 2.59 p electrons, of which the p orbital along the axis of Vzz holds 0.88 electrons, and the two across it 0.86 each on average. These counts move charge from anions to cations, so they compare only between sites with like neighbours, and to about 0.03 electron. In our tests an imbalance of under 0.2 electron followed the gradient poorly. In a few test crystals an s electron was worth about +3.6 mm/s of shift, and a p electron −0.4.", "The remaining notes are on the crystal's structure and ground state.", "Another structure of this formula, one from Alexandria in space group Pmc2_1, lies 81 meV per atom below the crystal."]}, "run_times": {"this_property": ["r²SCAN single point with electric field gradients (6 atoms, 4,200 k-points): 28 s on 16 vCPUs (Intel Xeon).", "r²SCAN single point with electric field gradients (6 atoms, 1,800 k-points): 48 s on 4 vCPUs (Intel Xeon).", "r²SCAN single point (6 atoms, 864 k-points): 38 s on 4 vCPUs (Intel Xeon).", "Together these used 13 vCPU-minutes."]}}